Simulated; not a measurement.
{"formula": "Mg4In3Sn", "space_group": "Pmma", "property": "orbital make-up of the electronic states", "method": {"name": "r²SCAN, with Löwdin's projections of the states", "program": "our DFT code", "known_error": "In our tests on 61 crystals, our DFT code and VASP agreed within 0.05 eV on a centre and 1 point on a share nine times in ten, but another choice of orbitals often changes a share by 10 to 60% of itself, and typically moves a centre by 0.1 eV, or by 0.3 for an early metal's d and 0.7 for a metal's p."}, "notes": ["Our DFT code projects the states on free atoms' orbitals, made orthogonal by Löwdin's method, and our own script averages over energy, so counts and shares are approximate.", "A shell's centre is the mean energy of the middle 80% of its filled states, over all its element's atoms, and its marks are the means around their 10% and 90% points. Its count includes its share of the bonds, so a formally empty shell has one too.", "Energies are from the Fermi level, and states are counted down to −17 eV. A shell may have gaps between its marks, so its centre is a mean and needn't be a level. Weight in a distant band can pull a mark far out, and the centre too.", "Densities of states are of both spins, and are converged to about 5%, except beside narrow peaks and in dips. Those at the Fermi level are averaged over about 0.1 eV, so beside a steep edge they take in its tail.", "The rest of the states lies in shells that aren't named, such as most elements' outer s, or in no orbital, as between the atoms. Most metals' empty p shells aren't projected on, so their neighbours' counts and shares take in part of that weight.", "These states are calculated without spin–orbit coupling, which would split In 5p and Sn 5p."], "values": {"filled_shells": {"In 5s": {"electrons_per_atom": 1.5, "centre_eV": -5.37, "lower_mark_eV": -8.4, "upper_mark_eV": -1.3}, "In 5p": {"electrons_per_atom": 2.7, "centre_eV": -3.07, "lower_mark_eV": -7.1, "upper_mark_eV": -0.6}, "Sn 5s": {"electrons_per_atom": 1.7, "centre_eV": -7.15, "lower_mark_eV": -9.4, "upper_mark_eV": -1.9}, "Sn 5p": {"electrons_per_atom": 3.3, "centre_eV": -3.12, "lower_mark_eV": -6.4, "upper_mark_eV": -0.8}}, "states_at_the_fermi_level_per_eV_per_atom": 0.4, "mean_states_per_eV_per_atom_in_ranges_from_the_fermi_level": {"−1.5 to 0 eV": 0.36, "−0.3 to 0 eV": 0.4, "0 to 0.3 eV": 0.41, "0 to 1.5 eV": 0.41}, "shares_at_the_fermi_level_percent": {"In 5p": 42, "Sn 5p": 13, "In 5s": 11, "Sn 5s": 3, "the rest": 31}, "states_at_the_fermi_level_per_eV_per_atom_of_its_element": {"In 5s": 0.12, "In 5p": 0.45, "Sn 5s": 0.084, "Sn 5p": 0.41}}, "structure": {"cell": {"a": 10.477, "b": 6.547, "c": 5.358}, "sites": [["Mg", "4g", 0, 0.249, 0], ["Mg", "4k", 0.25, 0.2496, 0.3645], ["In", "2c", 0, 0, 0.5], ["In", "2e", 0.25, 0, 0.8691], ["In", "2f", 0.25, 0.5, 0.8719], ["Sn", "2d", 0, 0.5, 0.5]], "relaxed_in": "r²SCAN", "starting_structure": "a calculated one from the Alexandria database"}, "ground_state": {"method": "r²SCAN", "program": "our DFT code", "energy_above_hull_meV_per_atom": 61, "magnetic_order": "none"}, "notes_on_the_results": {"notes": ["Within 1.5 eV of the Fermi level the density of states, per eV and atom and averaged over about 0.1 eV, is highest (0.48) at the upper end of that range. Within 1.5 eV of the Fermi level it is lowest (0.30) at −0.45 eV."]}, "run_times": {"this_property": ["Our DFT code, r²SCAN single point with density of states (16 atoms, 168 k-points, 840-point k-mesh for the density of states): 48 s on 16 vCPUs (AMD EPYC)."]}}